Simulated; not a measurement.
{"formula": "Ba3Au2In3", "space_group": "Cmcm", "property": "orbital make-up of the electronic states", "method": {"name": "r²SCAN, with Löwdin's projections of the states", "program": "our DFT code", "known_error": "In our tests on 61 crystals, our DFT code and VASP agreed within 0.05 eV on a centre and 1 point on a share nine times in ten, but another choice of orbitals often changes a share by 10 to 60% of itself, and typically moves a centre by 0.1 eV, or by 0.3 for an early metal's d and 0.7 for a metal's p."}, "notes": ["Our DFT code projects the states on free atoms' orbitals, made orthogonal by Löwdin's method, and our own script averages over energy, so counts and shares are approximate.", "A shell's centre is the mean energy of the middle 80% of its filled states, over all its element's atoms, and its marks are the means around their 10% and 90% points. Its count includes its share of the bonds, so a formally empty shell has one too.", "Energies are from the Fermi level, and states are counted down to −12 eV, or −17 for Ba 5p, In 5s and In 5p. A shell may have gaps between its marks, so its centre is a mean and needn't be a level. Weight in a distant band can pull a mark far out, and the centre too.", "Densities of states are of both spins, and are converged to about 5%, except beside narrow peaks and in dips. Those at the Fermi level are averaged over about 0.1 eV, so beside a steep edge they take in its tail.", "The rest of the states lies in shells that aren't named, such as most elements' outer s, or in no orbital, as between the atoms. Most metals' empty p shells aren't projected on, so their neighbours' counts and shares take in part of that weight.", "The empty d shell of Ba is projected on for the shares, and not for the counts.", "The d shell of Ba is wide enough to take in part of the neighbours' states, so its weight at the Fermi level can be too high.", "These states are calculated without spin–orbit coupling, which would split Au 5d, Ba 5p and In 5p."], "values": {"filled_shells": {"Ba 5p": {"electrons_per_atom": 6.0, "centre_eV": -14.12, "lower_mark_eV": -14.5, "upper_mark_eV": -13.9}, "Au 5d": {"electrons_per_atom": 9.7, "centre_eV": -4.62, "lower_mark_eV": -5.3, "upper_mark_eV": -4.0}, "In 5s": {"electrons_per_atom": 1.6, "centre_eV": -5.16, "lower_mark_eV": -7.4, "upper_mark_eV": -2.0}, "In 5p": {"electrons_per_atom": 2.7, "centre_eV": -1.82, "lower_mark_eV": -6.5, "upper_mark_eV": -0.2}}, "states_at_the_fermi_level_per_eV_per_atom": 0.65, "mean_states_per_eV_per_atom_in_ranges_from_the_fermi_level": {"−1.5 to 0 eV": 0.56, "−0.3 to 0 eV": 0.61, "0 to 0.3 eV": 0.67, "0 to 1.5 eV": 0.67}, "shares_at_the_fermi_level_percent": {"In 5p": 47, "Ba 5d": 37, "Au 5d": 3, "In 5s": 2, "the rest": 10}, "states_at_the_fermi_level_per_eV_per_atom_of_its_element": {"Ba 5d": 0.64, "Au 5d": 0.09, "In 5s": 0.039, "In 5p": 0.82}}, "structure": {"cell": {"a": 4.767, "b": 12.193, "c": 17.896}, "sites": [["Ba", "4c", 0, 0.1654, 0.25], ["Ba", "8f", 0, 0.4563, 0.1062], ["Au", "8f", 0, 0.254, 0.6145], ["In", "4c", 0, 0.871, 0.25], ["In", "8f", 0, 0.1729, 0.0363]], "relaxed_in": "r²SCAN", "starting_structure": "a calculated one from the Alexandria database"}, "ground_state": {"method": "r²SCAN", "program": "our DFT code", "energy_above_hull_meV_per_atom": 65, "magnetic_order": "none"}, "notes_on_the_results": {"notes": ["Within 1.5 eV of the Fermi level the density of states, per eV and atom and averaged over about 0.1 eV, is highest (0.87) at +1.05 eV. Within 1.5 eV of the Fermi level it is lowest (0.19) at the lower end of that range."]}, "run_times": {"this_property": ["Our DFT code, r²SCAN single point with density of states, 2 runs (16 atoms, 192 k-points, 900-point k-mesh for the density of states): 83 s to 2.4 min each on 16 vCPUs.", "Of these, the runs added for the analysis of the shells (methods run: r²SCAN) used 22 vCPU-minutes.", "Of these, the runs added for the analysis of the Fermi level (methods run: r²SCAN) used 38 vCPU-minutes.", "A calculation may also rest on runs that weren't added for it."]}}